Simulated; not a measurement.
{"formula": "Hf3Ni7", "space_group": "P-1", "property": "plasma frequency and Fermi velocity", "method": {"name": "r²SCAN", "program": "The DFT code and BoltzTraP2 26.3.1", "known_error": "In our tests on 28 metals, its plasma frequencies missed the measured ones by 13% in the median and were mostly too high, most of all in the magnets Fe and FeSn, at 1.7 and 2.6 times the measured."}, "notes": ["BoltzTraP2 interpolated the bands from 3204 irreducible k-points. The sums over the Fermi surface are at 300 K, without spin–orbit coupling. The plasma frequency is Drude's, unscreened. All electrons are taken to have one mean free path λ, which isn't calculated. Correlations that make electrons heavier are left out."], "values": {"plasma_frequency_eV": 2.22, "rms_fermi_velocity_1e5_m_per_s": 2.05, "resistivity_times_mean_free_path_1e-16_ohm_m2": 21.9, "lowest_plasma_frequency_eV": 2.02, "highest_plasma_frequency_eV": 2.48, "resistivity_times_mean_free_path_along_best_axis_1e-16_ohm_m2": 17.3, "resistivity_times_mean_free_path_along_worst_axis_1e-16_ohm_m2": 27.0}, "structure": {"cell": {"a": 6.454, "b": 6.528, "c": 7.551, "alpha": 102.69, "beta": 104.51, "gamma": 112.6}, "sites": [["Hf", "2i", -0.0002, 0.2273, 0.3693], ["Hf", "2i", 0.3405, 0.4727, 0.1232], ["Hf", "2i", 0.4021, 0.0457, 0.2796], ["Ni", "1a", 0, 0, 0], ["Ni", "1h", 0.5, 0.5, 0.5], ["Ni", "2i", 0.0538, 0.1992, 0.7647], ["Ni", "2i", 0.1188, 0.6777, 0.9577], ["Ni", "2i", 0.2209, 0.6718, 0.3911], ["Ni", "2i", 0.2709, 0.5622, 0.7162], ["Ni", "2i", 0.3208, 0.1451, 0.5964], ["Ni", "2i", 0.3922, 0.1146, 0.9404]], "relaxed_in": "r²SCAN", "starting_structure": "a calculated one from the Materials Project"}, "ground_state": {"method": "r²SCAN", "program": "dft", "energy_above_hull_meV_per_atom": 39, "magnetic_order": "none"}, "notes_on_the_results": {"notes": ["The plasma frequency is 2.48 eV at 20° from [110], 2.14 at 8° from [1−1−1] and 2.02 at 17° from [101], with a root mean square of 2.22. On their own k-mesh, these sums have 0.60 states per eV and atom at the Fermi level.", "The resistivity times λ is 17.3 × 10⁻¹⁶ Ω m² at 24° from [110], 23.8 at 9° from [1−1−1] and 27.0 at 20° from [101], with a harmonic mean of 21.9."]}, "run_times": {"this_property": ["r²SCAN single point with band energies, 14 runs (20 atoms, 180 k-points): from 52 s (bands at 148 k-points) to 1.9 min (bands at 534 k-points) on 16 vCPUs (AMD EPYC), summing to 20 min.", "BoltzTraP2, band interpolation and Boltzmann transport, 3 runs (20 atoms, 9 bands): from 4 s (148 irreducible k-points) to 7 s (1,156 irreducible k-points) on 4 vCPUs (AMD EPYC), summing to 16 s.", "BoltzTraP2, band interpolation and Boltzmann transport (20 atoms, 9 bands, 3,204 irreducible k-points): 25 s on 32 vCPUs (Intel Xeon).", "Together these used 5.5 vCPU-hours."]}}